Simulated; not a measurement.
{"formula": "Na3Sc2(PO4)3", "space_group": "Cc", "property": "band gap under pressure", "method": {"name": "r²SCAN, from cells of slightly less and more volume with the shape and atoms relaxed, at 0 K", "program": "dft", "known_error": "In our tests of r²SCAN on nine mostly stiff crystals without moments, the gap's dE/d ln V was on average 1.0 eV from the measured one and its dE/dP 7 meV per GPa, though a soft crystal's error per GPa can be many times that."}, "notes": ["The remaining notes are on the crystal's structure and ground state.", "The gap in r²SCAN is typically 20 to 30% too narrow, by our tests."], "structure": {"cell": {"a": 15.402, "b": 8.931, "c": 9.108, "beta": 123.4}, "sites": [["Na", "4a", 0, 0.075, 0], ["Na", "4a", 0.1398, 0.3514, 0.7616], ["Na", "4a", 0.3339, 0.1098, 0.0841], ["Sc", "4a", 0.2274, 0.2531, 0.2667], ["Sc", "4a", 0.4261, 0.247, 0.8708], ["P", "4a", 0.1866, 0.1096, 0.5823], ["P", "4a", 0.3308, 0.4543, 0.0719], ["P", "4a", 0.4686, 0.1095, 0.5602], ["O", "4a", 0.072, 0.3136, 0.1208], ["O", "4a", 0.0813, 0.1787, 0.5265], ["O", "4a", 0.1814, 0.0607, 0.1039], ["O", "4a", 0.2129, 0.1336, 0.4448], ["O", "4a", 0.2539, 0.348, 0.0781], ["O", "4a", 0.2672, 0.4506, 0.4045], ["O", "4a", 0.27, 0.1815, 0.7602], ["O", "4a", 0.3845, 0.1831, 0.3856], ["O", "4a", 0.3903, 0.4472, 0.7361], ["O", "4a", 0.4111, 0.3601, 0.0615], ["O", "4a", 0.4409, 0.1271, 0.6972], ["O", "4a", 0.4759, 0.0603, 0.0397]], "relaxed_in": "r²SCAN", "starting_structure": "a calculated one from the Materials Project"}, "values": {"gap_slope_with_pressure_meV_per_GPa": 52.4, "gap_slope_with_log_volume_eV": -4.51, "least_direct_gap_slope_with_log_volume_eV": -4.73, "hydrostatic_bulk_modulus_GPa": 86.1}, "ground_state": {"method": "r²SCAN", "program": "dft", "energy_above_hull_meV_per_atom": 0, "band_gap_eV": 5.4, "magnetic_order": "none"}, "notes_on_the_results": {"notes": ["With 2% less and more volume (steps of 0.02 in ln V), and the shape and atoms relaxed, the pressure changes by +1.81 and −1.63 GPa, which is a bulk modulus of 86.1 GPa. Each 1% of volume changes a by 0.25%, b by 0.19% and c by 0.51%, and the angles too.", "The r²SCAN gap changes by +89 meV when squeezed and by −91 meV when stretched, so dE/d ln V is −4.51 eV and dE/dP is 52.4 meV per GPa.", "The least direct gap changes by +94 meV when squeezed and by −96 meV when stretched, so its dE/d ln V is −4.73 eV and its dE/dP is 55.0 meV per GPa."]}, "run_times": {"this_property": ["r²SCAN relaxation in a fixed cell, 7 runs (40 atoms, 72 k-points): from 39 s (3 steps) to 2.0 min (5 steps) on 16 vCPUs, summing to 11 min.", "r²SCAN single point with band energies, 3 runs (40 atoms, 24 k-points, bands at 33 k-points): 22 to 71 s each on 16 vCPUs (Intel Xeon), summing to 2.0 min.", "Together these used 3.4 vCPU-hours."]}}